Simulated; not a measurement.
{"formula": "Ag2MgGeSe4", "space_group": "I-4", "property": "infrared spectrum", "method": {"name": "r²SCAN+rVV10, from the harmonic vibrations at Γ and the Born charges, with the response to a field in r²SCAN", "program": "dft", "known_error": "In our tests of r²SCAN on 200 measured infrared and Raman lines of 41 crystals, half of the frequencies were within 1.6% and nine in ten within 7%, soft ones worst, but no intensity was compared with a measurement."}, "notes": ["By symmetry, the optical modes are 3A, seen in Raman spectra alone; and 6B + 6E, seen in both Raman and infrared spectra.", "The lines are at their harmonic, transverse frequencies. Stability away from Γ wasn't calculated. Only some are described one by one, mostly the strongest. Intensities are areas, averaged over directions and for a mole of the formula as it's written. A relative one has the largest as 100. Brackets give the direction of the field that is absorbed. Only the main shares of the kinetic energy are given. A line with no motion named may still stretch bonds.", "The remaining notes are on the crystal's structure and ground state.", "r²SCAN+rVV10 puts Cu's and Ag's filled d levels too high, so such a compound's gap is typically 0.6 to 1.1 eV too narrow, and can close."], "caution": "Some of these results are doubtful; see the notes after them.", "values": {"infrared_active_lines": 12, "strongest_line_cm-1": 287, "its_intensity_km_per_mol": 449, "total_intensity_km_per_mol": 1397, "highest_polar_longitudinal_frequency_cm-1": 306, "lines": [{"frequency_cm-1": 14, "symmetry": "E (⊥ c)", "relative_intensity": 0, "raman_active": true, "kinetic_energy": "Ag 64%, Se 33%"}, {"frequency_cm-1": 82, "symmetry": "E (⊥ c)", "relative_intensity": 4, "raman_active": true, "kinetic_energy": "Se 39%, Ag 37%, Ge 16%"}, {"frequency_cm-1": 129, "symmetry": "E (⊥ c)", "relative_intensity": 11, "raman_active": true, "kinetic_energy": "Se 49%, Ag 38%"}, {"frequency_cm-1": 149, "symmetry": "B (∥ c)", "relative_intensity": 8, "raman_active": true, "kinetic_energy": "Se 76%"}, {"frequency_cm-1": 160, "symmetry": "E (⊥ c)", "relative_intensity": 9, "raman_active": true, "kinetic_energy": "Se 68%, Ag 28%"}, {"frequency_cm-1": 162, "symmetry": "B (∥ c)", "relative_intensity": 7, "raman_active": true, "kinetic_energy": "Se 65%, Ag 24%"}, {"frequency_cm-1": 265, "symmetry": "E (⊥ c)", "relative_intensity": 81, "raman_active": true, "kinetic_energy": "Ge 59%, Se 41%", "motion": "stretches Ge–Se"}, {"frequency_cm-1": 265, "symmetry": "B (∥ c)", "relative_intensity": 51, "raman_active": true, "kinetic_energy": "Ge 57%, Se 42%", "motion": "stretches Ge–Se"}, {"frequency_cm-1": 283, "symmetry": "B (∥ c)", "relative_intensity": 40, "raman_active": true, "kinetic_energy": "Mg 77%, Se 20%"}, {"frequency_cm-1": 287, "symmetry": "E (⊥ c)", "relative_intensity": 100, "raman_active": true, "kinetic_energy": "Mg 79%, Se 20%"}], "all_absorbing_lines_cm-1": [14, 53, 57, 82, 129, 149, 160, 162, 265, 265, 283, 287], "their_relative_intensities": [0, 0, 0, 4, 11, 8, 9, 7, 81, 51, 40, 100]}, "structure": {"cell": {"a": 6.003, "c": 11.291}, "sites": [["Ag", "2a", 0, 0, 0], ["Ag", "2c", 0, 0.5, 0.25], ["Mg", "2b", 0, 0, 0.5], ["Ge", "2d", 0, 0.5, 0.75], ["Se", "8g", 0.2251, 0.2666, 0.63]], "relaxed_in": "r²SCAN+rVV10", "starting_structure": "a calculated one from the Alexandria database"}, "ground_state": {"method": "r²SCAN+rVV10", "program": "dft", "energy_above_hull_meV_per_atom": 29, "magnetic_order": "none"}, "notes_on_the_results": {"notes": ["The second strongest line, at 265 cm⁻¹, is 81% as strong as the strongest, so a small error could make them change places.", "The Born charges, as means over directions and each element's atoms, are 1.14 for Ag, 2.00 for Mg, 2.75 for Ge and −1.76 for Se.", "The lowest vibration at Γ, at 14 cm⁻¹, is too near zero to tell whether the crystal would distort."]}, "run_times": {"this_property": ["r²SCAN+rVV10 finite-difference Γ-point phonons with their ground state, 2 runs (8 atoms): 3.2 min (5×5×5 k-mesh) and 8.2 min (432 k-points) on 16 vCPUs.", "r²SCAN DFPT permittivity and Born charges with their ground state (8 atoms, 5×5×5 k-mesh, 8×8×8 k-mesh for the field's response in a reduced basis): 3.8 min on 16 vCPUs (AMD EPYC).", "Together these used 4.0 vCPU-hours."]}}